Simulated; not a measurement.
{"formula": "BaZnO2", "space_group": "Pna2_1", "property": "infrared spectrum", "method": {"name": "r²SCAN, from the harmonic vibrations at Γ and the Born charges", "program": "dft", "known_error": "In our tests of r²SCAN on 200 measured infrared and Raman lines of 41 crystals, half of the frequencies were within 1.6% and nine in ten within 7%, soft ones worst, but no intensity was compared with a measurement."}, "notes": ["By symmetry, the optical modes are 12A2, seen in Raman spectra alone; and 11A1 + 11B1 + 11B2, seen in both Raman and infrared spectra.", "Only a few kinds of bond are examined in naming a mode's motion, so it may also stretch others.", "The lines are at their harmonic, transverse frequencies, and a negative one is imaginary. Stability away from Γ wasn't calculated. Intensities are areas, averaged over directions and for a mole of the formula as it's written. A relative one has the largest as 100, and is null where symmetry forbids the line. Brackets give the direction of the field that is absorbed. Only the main shares of the kinetic energy are given.", "The remaining notes are on the crystal's structure and ground state.", "The gap in r²SCAN is typically 20 to 30% too narrow, by our tests."], "caution": "Some of these results are doubtful; see the notes after them.", "structure": {"cell": {"a": 6.34, "b": 7.34, "c": 5.863}, "sites": [["Ba", "4a", 0.1419, 0.1114, 0], ["Zn", "4a", 0.0762, 0.633, 0.0057], ["O", "4a", 0.0027, 0.4168, 0.8245], ["O", "4a", 0.1166, 0.1587, 0.4446]], "relaxed_in": "r²SCAN", "starting_structure": "a calculated one from the Alexandria database"}, "values": {"infrared_active_lines": 33, "strongest_line_cm-1": 330, "its_intensity_km_per_mol": 445, "total_intensity_km_per_mol": 2255, "highest_polar_longitudinal_frequency_cm-1": 596, "lines": [{"frequency_cm-1": -15, "symmetry": "A2", "relative_intensity": null, "raman_active": true, "kinetic_energy": "Ba 68%, Zn 17%, O 15%"}, {"frequency_cm-1": 50, "symmetry": "B1 (∥ a)", "relative_intensity": 0, "raman_active": true, "kinetic_energy": "Ba 67%, Zn 18%, O 15%"}, {"frequency_cm-1": 55, "symmetry": "A1 (∥ c)", "relative_intensity": 0, "raman_active": true, "kinetic_energy": "Ba 77%"}, {"frequency_cm-1": 58, "symmetry": "A1 (∥ c)", "relative_intensity": 0, "raman_active": true, "kinetic_energy": "Ba 81%, O 15%"}, {"frequency_cm-1": 71, "symmetry": "A2", "relative_intensity": null, "raman_active": true, "kinetic_energy": "Ba 94%"}, {"frequency_cm-1": 89, "symmetry": "B1 (∥ a)", "relative_intensity": 0, "raman_active": true, "kinetic_energy": "Ba 78%, Zn 16%"}, {"frequency_cm-1": 97, "symmetry": "B2 (∥ b)", "relative_intensity": 0, "raman_active": true, "kinetic_energy": "Ba 82%"}, {"frequency_cm-1": 99, "symmetry": "B2 (∥ b)", "relative_intensity": 0, "raman_active": true, "kinetic_energy": "Ba 89%"}, {"frequency_cm-1": 107, "symmetry": "A2", "relative_intensity": null, "raman_active": true, "kinetic_energy": "Ba 60%, Zn 21%, O 18%"}, {"frequency_cm-1": 126, "symmetry": "A1 (∥ c)", "relative_intensity": 0, "raman_active": true, "kinetic_energy": "Zn 82%"}, {"frequency_cm-1": 131, "symmetry": "A1 (∥ c)", "relative_intensity": 13, "raman_active": true, "kinetic_energy": "Zn 49%, Ba 39%"}, {"frequency_cm-1": 133, "symmetry": "B2 (∥ b)", "relative_intensity": 12, "raman_active": true, "kinetic_energy": "Zn 47%, Ba 42%"}, {"frequency_cm-1": 136, "symmetry": "A2", "relative_intensity": null, "raman_active": true, "kinetic_energy": "Zn 66%, Ba 25%"}, {"frequency_cm-1": 137, "symmetry": "B1 (∥ a)", "relative_intensity": 4, "raman_active": true, "kinetic_energy": "Zn 53%, Ba 39%"}, {"frequency_cm-1": 162, "symmetry": "B1 (∥ a)", "relative_intensity": 0, "raman_active": true, "kinetic_energy": "Zn 67%, Ba 23%"}, {"frequency_cm-1": 166, "symmetry": "A2", "relative_intensity": null, "raman_active": true, "kinetic_energy": "Zn 49%, Ba 31%, O 21%"}, {"frequency_cm-1": 189, "symmetry": "A1 (∥ c)", "relative_intensity": 0, "raman_active": true, "kinetic_energy": "Zn 51%, O 27%, Ba 22%"}, {"frequency_cm-1": 190, "symmetry": "B1 (∥ a)", "relative_intensity": 0, "raman_active": true, "kinetic_energy": "Zn 41%, O 36%, Ba 23%"}, {"frequency_cm-1": 193, "symmetry": "B2 (∥ b)", "relative_intensity": 15, "raman_active": true, "kinetic_energy": "Zn 69%, O 20%"}, {"frequency_cm-1": 203, "symmetry": "A2", "relative_intensity": null, "raman_active": true, "kinetic_energy": "Zn 51%, O 47%"}, {"frequency_cm-1": 205, "symmetry": "B2 (∥ b)", "relative_intensity": 2, "raman_active": true, "kinetic_energy": "Zn 81%"}, {"frequency_cm-1": 219, "symmetry": "A1 (∥ c)", "relative_intensity": 34, "raman_active": true, "kinetic_energy": "O 63%, Zn 33%"}, {"frequency_cm-1": 223, "symmetry": "A2", "relative_intensity": null, "raman_active": true, "kinetic_energy": "Zn 55%, O 36%"}, {"frequency_cm-1": 238, "symmetry": "B2 (∥ b)", "relative_intensity": 2, "raman_active": true, "kinetic_energy": "O 89%"}, {"frequency_cm-1": 245, "symmetry": "B1 (∥ a)", "relative_intensity": 56, "raman_active": true, "kinetic_energy": "O 83%"}, {"frequency_cm-1": 264, "symmetry": "A1 (∥ c)", "relative_intensity": 8, "raman_active": true, "kinetic_energy": "O 90%"}, {"frequency_cm-1": 271, "symmetry": "B1 (∥ a)", "relative_intensity": 3, "raman_active": true, "kinetic_energy": "O 65%, Zn 30%"}, {"frequency_cm-1": 283, "symmetry": "A2", "relative_intensity": null, "raman_active": true, "kinetic_energy": "O 79%"}, {"frequency_cm-1": 301, "symmetry": "A1 (∥ c)", "relative_intensity": 73, "raman_active": true, "kinetic_energy": "O 74%, Zn 26%"}, {"frequency_cm-1": 305, "symmetry": "B2 (∥ b)", "relative_intensity": 7, "raman_active": true, "kinetic_energy": "O 88%"}, {"frequency_cm-1": 309, "symmetry": "A2", "relative_intensity": null, "raman_active": true, "kinetic_energy": "O 93%"}, {"frequency_cm-1": 318, "symmetry": "B1 (∥ a)", "relative_intensity": 86, "raman_active": true, "kinetic_energy": "O 83%"}, {"frequency_cm-1": 330, "symmetry": "B2 (∥ b)", "relative_intensity": 100, "raman_active": true, "kinetic_energy": "O 67%, Zn 33%", "motion": "stretches Zn–O"}, {"frequency_cm-1": 361, "symmetry": "A1 (∥ c)", "relative_intensity": 0, "raman_active": true, "kinetic_energy": "O 99%"}, {"frequency_cm-1": 365, "symmetry": "B2 (∥ b)", "relative_intensity": 2, "raman_active": true, "kinetic_energy": "O 96%"}, {"frequency_cm-1": 385, "symmetry": "A2", "relative_intensity": null, "raman_active": true, "kinetic_energy": "O 89%"}, {"frequency_cm-1": 395, "symmetry": "B1 (∥ a)", "relative_intensity": 0, "raman_active": true, "kinetic_energy": "O 92%"}, {"frequency_cm-1": 441, "symmetry": "A1 (∥ c)", "relative_intensity": 11, "raman_active": true, "kinetic_energy": "O 92%", "motion": "stretches Zn–O"}, {"frequency_cm-1": 464, "symmetry": "B1 (∥ a)", "relative_intensity": 32, "raman_active": true, "kinetic_energy": "O 93%", "motion": "stretches Zn–O"}, {"frequency_cm-1": 469, "symmetry": "B2 (∥ b)", "relative_intensity": 13, "raman_active": true, "kinetic_energy": "O 95%", "motion": "stretches Zn–O"}, {"frequency_cm-1": 497, "symmetry": "A2", "relative_intensity": null, "raman_active": true, "kinetic_energy": "O 92%", "motion": "stretches Zn–O"}, {"frequency_cm-1": 515, "symmetry": "A1 (∥ c)", "relative_intensity": 24, "raman_active": true, "kinetic_energy": "O 92%", "motion": "stretches Zn–O"}, {"frequency_cm-1": 534, "symmetry": "A2", "relative_intensity": null, "raman_active": true, "kinetic_energy": "O 97%", "motion": "stretches Zn–O"}, {"frequency_cm-1": 587, "symmetry": "B1 (∥ a)", "relative_intensity": 1, "raman_active": true, "kinetic_energy": "O 96%", "motion": "stretches Zn–O"}, {"frequency_cm-1": 592, "symmetry": "B2 (∥ b)", "relative_intensity": 2, "raman_active": true, "kinetic_energy": "O 99%", "motion": "stretches Zn–O"}]}, "ground_state": {"method": "r²SCAN", "program": "dft", "energy_above_hull_meV_per_atom": 79, "magnetic_order": "none"}, "notes_on_the_results": {"notes": ["The second strongest line, at 318 cm⁻¹, is 86% as strong as the strongest, so a small error could make them change places.", "The Born charges, as means over directions and each element's atoms, are 2.66 for Ba, 1.92 for Zn and −2.29 for O.", "The lowest vibration at Γ, at 15i cm⁻¹, is too near zero to tell whether the crystal would distort.", "The remaining notes are on the crystal's structure and ground state.", "The crystal lies 79 meV per atom above another structure of this formula, a measured one (COD 1540010) in space group P3_121."]}, "run_times": {"this_property": ["r²SCAN DFPT Γ-point phonons, permittivity and Born charges with their ground state (16 atoms, 72 k-points, further k-points of its own for the field's response): 82 s on 16 vCPUs (Intel Xeon)."]}}